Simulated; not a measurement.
{"formula": "Bi6SnSe10", "space_group": "R-3m", "property": "electric field gradients and quadrupole couplings", "method": {"name": "r²SCAN+rVV10", "program": "dft", "known_error": "In our tests on 74 crystals, 83 quadrupole couplings of various elements lay typically 10% from the measured ones, and within 25% four times in five, though small ones can be far off."}, "notes": ["The gradients are for atoms at rest. Vzz is the tensor's principal value of largest size. A coupling is the size of eQVzz/h, for the isotope's tabulated quadrupole moment Q (Stone, IAEA, INDC(NDS)-0833, 2021, and for Bi arXiv:2503.19488). A site's number counts its element's sites in the structure's order. The gradients are calculated with harder PAW data than usual, which can change the gradients at elements other than Bi by about a tenth.", "Spin–orbit coupling is left out, which can move the gradients at and beside Bi and Sn. In our tests it moved some heavy elements' by next to nothing, and Bi's in Bi₂Se₃ by over half.", "The remaining notes are on the crystal's structure and ground state.", "Without spin–orbit coupling, the gap in r²SCAN+rVV10 of a compound of Pb, Bi or Po can be far wider than the real one, as it is in PbTe and Bi₂Te₃.", "With spin–orbit coupling a gap in r²SCAN+rVV10 is usually too narrow, so it needn't be nearer the real one than the gap without."], "values": {"sites": {"Bi1": {"Vzz_1e21_V_per_m2": 1.45, "asymmetry": 0.0, "Vzz_axis": "along c", "isotope": "209Bi", "quadrupole_coupling_size_MHz": 14.8, "highest_NQR_line_MHz": 2.47}, "Bi2": {"Vzz_1e21_V_per_m2": -0.13, "asymmetry": 0.0, "Vzz_axis": "along c", "isotope": "209Bi", "quadrupole_coupling_size_MHz": 1.33, "highest_NQR_line_MHz": 0.221}, "Bi3": {"Vzz_1e21_V_per_m2": 1.46, "asymmetry": 0.0, "Vzz_axis": "along c", "isotope": "209Bi", "quadrupole_coupling_size_MHz": 14.9, "highest_NQR_line_MHz": 2.48}, "Sn": {"Vzz_1e21_V_per_m2": -0.035, "asymmetry": 0.0}, "Se1": {"Vzz_1e21_V_per_m2": -4.0, "asymmetry": 0.0}, "Se2": {"Vzz_1e21_V_per_m2": 7.23, "asymmetry": 0.0}, "Se3": {"Vzz_1e21_V_per_m2": -3.67, "asymmetry": 0.0}, "Se4": {"Vzz_1e21_V_per_m2": 5.51, "asymmetry": 0.0}, "Se5": {"Vzz_1e21_V_per_m2": -3.64, "asymmetry": 0.0}}}, "structure": {"cell": {"a": 4.154, "c": 98.286}, "sites": [["Bi", "6c", 0, 0, 0.2359], ["Bi", "6c", 0, 0, 0.2956], ["Bi", "6c", 0, 0, 0.4701], ["Sn", "3a", 0, 0, 0], ["Se", "6c", 0, 0, 0.0534], ["Se", "6c", 0, 0, 0.1171], ["Se", "6c", 0, 0, 0.1808], ["Se", "6c", 0, 0, 0.3512], ["Se", "6c", 0, 0, 0.415]], "relaxed_in": "r²SCAN+rVV10", "starting_structure": "a guess, made by putting other elements into another crystal's structure, and relaxing or resizing it with learned potentials"}, "ground_state": {"method": "r²SCAN+rVV10", "program": "dft", "energy_above_hull_meV_per_atom": 4, "magnetic_order": "none"}, "notes_on_the_results": {"notes": ["By Löwdin's projections, Bi1's p orbital along the axis of Vzz holds 0.78 electrons, and the two across it 0.78 each on average; Bi2's p orbital along the axis of Vzz holds 0.78 electrons, and the two across it 0.79 each on average; Bi3's p orbital along the axis of Vzz holds 0.78 electrons, and the two across it 0.78 each on average. These counts move charge from anions to cations, so they compare only between sites with like neighbours, and to about 0.03 electron. In our tests an imbalance of under 0.2 electron followed the gradient poorly."]}, "run_times": {"this_property": ["r²SCAN+rVV10 single point with electric field gradients (17 atoms, 100 k-points, 800 eV cutoff): 53 s on 16 vCPUs (Intel Xeon).", "r²SCAN+rVV10 single point (17 atoms, 100 k-points): 19 s on 16 vCPUs (AMD EPYC).", "Together these used 19 vCPU-minutes."]}}